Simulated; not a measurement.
{"formula": "Cr2Ru5SiB2", "space_group": "P4/mbm", "property": "altermagnetism and spin splitting", "method": {"name": "r²SCAN", "program": "dft", "known_error": "Its classing of a given order agreed with a second analysis for all 137 antiferromagnets in our tests, so it is as sure as the calculated order and structure."}, "notes": ["The remaining notes are on the crystal's structure and ground state.", "r²SCAN puts the magnetic metals Cr, Fe and Co too low in energy beside many of their compounds, so one that has been made can seem unstable, most of all where that element is among its competing phases.", "r²SCAN can give a metal moments that are too large, or that the real one lacks, and can choose the wrong order."], "structure": {"cell": {"a": 9.088, "c": 2.881}, "sites": [["Cr", "4g", 0.1774, 0.6774, 0], ["Ru", "2c", 0, 0.5, 0.5], ["Ru", "8j", 0.0671, 0.2096, 0.5], ["Si", "2a", 0, 0, 0], ["B", "4g", 0.3739, 0.8739, 0]], "relaxed_in": "r²SCAN", "starting_structure": "a calculated one from the Alexandria database"}, "values": {"is_altermagnet": false, "largest_spin_moment_within_a_sphere_μB": 2.68, "best_other_order_less_best_altermagnet_meV_per_magnetic_atom": -248}, "ground_state": {"method": "r²SCAN", "program": "dft", "energy_above_hull_meV_per_atom": 9, "magnetic_order": "antiferromagnetic"}, "notes_on_the_results": {"notes": ["In the calculated order, spins are opposed in all of the Cr–Cr pairs at 2.88 Å. The real crystal's pattern can be another.", "It isn't an altermagnet, since a translation takes one spin's atoms to the other's, which makes the two spins' bands the same at every k-point. Of the orders that were searched, the best altermagnet lies 248 meV per Cr higher. That compares the best order of each sort on the structure and k-points of the search's rougher runs, and so leaves out what each gains by relaxing."]}}